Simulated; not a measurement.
{"formula": "Co7NiP4", "space_group": "Pm", "property": "electric field gradients and quadrupole couplings", "method": {"name": "r²SCAN", "program": "our DFT code", "known_error": "In our tests on 74 crystals, none a known magnet or with a U, 83 quadrupole couplings lay typically 10% from the measured ones, but small ones can be far off, and in four salts with nearly degenerate d orbitals Fe's Mössbauer splittings were mostly 1.6 to 3 times too large."}, "notes": ["The gradients are for atoms at rest. Vzz is the tensor's principal value of largest size. A coupling is the size of eQVzz/h, for the isotope's tabulated quadrupole moment Q (Stone, IAEA, INDC(NDS)-0833, 2021). A site's number counts its element's sites in the structure's order.", "The gradient at Ni is less sure than the known error says. In our repeats of gradients over 0.3 × 10²¹ V/m² that passed our other checks, our DFT code's and VASP's sizes differed by over a quarter at 17 of 48 sites of Ni and 12 of 44 of Ir, against 4% of all others.", "The gradients are those of the magnetic state, whose order, uneven filling of the orbitals or slight distortion can give a site a gradient or an asymmetry that the structure's symmetry forbids. Where it makes a site's atoms differ, the largest is given. An NQR line leaves out the hyperfine field of that order, which would split it.", "The remaining notes are on the crystal's structure and ground state.", "r²SCAN puts the magnetic metals Cr, Fe and Co too low in energy beside many of their compounds, so one that has been made can seem unstable, most of all where that element is among its competing phases.", "r²SCAN's large moments can open a gap in a chalcogenide or pnictide of Fe, Co or Ni that is really a metal, as FeSe is, though a real gap may also be over twice as wide.", "r²SCAN can choose the wrong magnetic order, or give one to a crystal that really has none."], "caution": "Some of these results are doubtful; see the notes after them.", "structure": {"cell": {"a": 5.741, "b": 3.438, "c": 6.462, "beta": 89.64}, "sites": [["Co", "1a", 0, 0, 0], ["Co", "1a", 0.0895, 0, 0.5974], ["Co", "1a", 0.4726, 0, 0.8326], ["Co", "1a", 0.5927, 0, 0.2294], ["Co", "1b", 0.3165, 0.5, 0.0995], ["Co", "1b", 0.4143, 0.5, 0.4984], ["Co", "1b", 0.8048, 0.5, 0.7304], ["Ni", "1b", 0.92, 0.5, 0.3238], ["P", "1a", 0.2128, 0, 0.2894], ["P", "1a", 0.7093, 0, 0.5417], ["P", "1b", 0.1842, 0.5, 0.7882], ["P", "1b", 0.6957, 0.5, 0.0413]], "relaxed_in": "r²SCAN", "starting_structure": "a calculated one from the Materials Project"}, "values": {"sites": {"Co1": {"Vzz_1e21_V_per_m2": -4.84, "asymmetry": 0.93, "Vzz_axis": "towards a neighbouring P", "isotope": "59Co", "quadrupole_coupling_size_MHz": 49.1, "highest_NQR_line_MHz": 9.56}, "Co2": {"Vzz_1e21_V_per_m2": 1.0, "asymmetry": 0.36, "Vzz_axis": "along b", "isotope": "59Co", "quadrupole_coupling_size_MHz": 10.2, "highest_NQR_line_MHz": 2.15}, "Co3": {"Vzz_1e21_V_per_m2": 2.39, "asymmetry": 0.75, "Vzz_axis": "at 78° to its shortest bond (to P)", "isotope": "59Co", "quadrupole_coupling_size_MHz": 24.3, "highest_NQR_line_MHz": 4.9}, "Co4": {"Vzz_1e21_V_per_m2": 2.09, "asymmetry": 0.46, "Vzz_axis": "towards a neighbouring P", "isotope": "59Co", "quadrupole_coupling_size_MHz": 21.3, "highest_NQR_line_MHz": 4.46}, "Co5": {"Vzz_1e21_V_per_m2": -1.48, "asymmetry": 0.88, "Vzz_axis": "along a (towards a neighbouring P)", "isotope": "59Co", "quadrupole_coupling_size_MHz": 15.1, "highest_NQR_line_MHz": 2.96}, "Co6": {"Vzz_1e21_V_per_m2": 3.3, "asymmetry": 0.82, "Vzz_axis": "at 62° to its shortest bond (to P)", "isotope": "59Co", "quadrupole_coupling_size_MHz": 33.5, "highest_NQR_line_MHz": 6.66}, "Co7": {"Vzz_1e21_V_per_m2": -0.4, "asymmetry": 0.53, "Vzz_axis": "at 52° to its shortest bond (to P)", "isotope": "59Co", "quadrupole_coupling_size_MHz": 4.06, "highest_NQR_line_MHz": 0.846}, "Ni": {"Vzz_1e21_V_per_m2": -3.46, "asymmetry": 0.4, "isotope": "61Ni", "quadrupole_coupling_size_MHz": 13.6, "highest_NQR_line_MHz": 6.95}, "P1": {"Vzz_1e21_V_per_m2": -2.84, "asymmetry": 0.36}, "P2": {"Vzz_1e21_V_per_m2": -3.1, "asymmetry": 0.88}, "P3": {"Vzz_1e21_V_per_m2": -2.43, "asymmetry": 0.76}, "P4": {"Vzz_1e21_V_per_m2": -3.2, "asymmetry": 0.7}}}, "ground_state": {"method": "r²SCAN", "program": "our DFT code", "energy_above_hull_meV_per_atom": 40, "magnetic_order": "antiferromagnetic"}, "notes_on_the_results": {"notes": ["By Löwdin's projections, Co1's d orbitals hold 7.92 electrons, and dxy + dx²−y² − (dxz + dyz)/2 − dz² is −0.13, with z along the axis of Vzz; Co3's d orbitals hold 7.88 electrons, and dxy + dx²−y² − (dxz + dyz)/2 − dz² is +0.08, with z along the axis of Vzz; Co6's d orbitals hold 7.91 electrons, and dxy + dx²−y² − (dxz + dyz)/2 − dz² is +0.13, with z along the axis of Vzz. These counts move charge from anions to cations, so they compare only between sites with like neighbours, and to about 0.03 electron. A positive imbalance makes Vzz more positive, but uneven p orbitals, which aren't counted, often outweigh it.", "Where the asymmetry is near 1, Vzz's sign and axis say little.", "The remaining notes are on the crystal's structure and ground state.", "Against the structure on which the magnetic orders were first compared, the lowest one's relaxation shifts atoms by up to 0.09 Å."]}, "run_times": {"this_property": ["Our DFT code, r²SCAN single point with electric field gradients, 2 runs (24 atoms, spin-polarised): 3.0 min (336 k-points) and 7.5 min (728 k-points) on 16 vCPUs (AMD EPYC).", "Our DFT code, r²SCAN single point (24 atoms, 336 k-points, spin-polarised): 3.1 min on 16 vCPUs (AMD EPYC).", "Together these used 3.6 vCPU-hours."]}}